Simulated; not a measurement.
{"formula": "Mn3Pt4Zn", "space_group": "Pmmm", "property": "relaxed structure and formation energy", "method": {"name": "r²SCAN", "program": "our DFT code", "known_error": "On magnetic metals in our tests, it missed measured formation enthalpies by 0.08 eV per atom and volumes by 2% on average. Its competing phases and elements may have used any of our builds. Put on one zero, their energies agreed within 0.13 meV per atom in nine of ten, but about one magnetic run in fifty ended in another state."}, "notes": ["A learned potential took the relaxation's first steps, and DFT finished it. No distortion of lower symmetry was looked for, except any that an order of spins or orbitals brings, so the crystal may be unstable against one.", "The values with spin–orbit coupling rest on a further run, with no atom moved and the spins started along c. All the others leave it out. In our tests on six compounds, our DFT code and VASP differed by 0.01 eV per atom on average in the coupling's effect on the formation energy.", "The hull is built from a list of measured and predicted phases of these elements, in the same method. Most of those were relaxed by a learned potential and then loosely by DFT, which in a few left the potential's cell as it was.", "In our tests the cohesive energies of 22 transition metals missed by 0.4 eV per atom on average, and a compound carries its elements' errors in proportion.", "The states at the Fermi level are averaged over about 0.1 eV.", "A label such as Mn1 counts that element's sites, in the structure's order.", "The formation energy is relative to antiferromagnetic δ-Mn (lower in r²SCAN than its usual form), fcc Pt and hcp Zn.", "Our list of phases has no other structure of this formula, so none was compared.", "r²SCAN can give a metal moments that are too large, or that the real one lacks, and can choose the wrong order.", "r²SCAN's large moments on Mn made several metals' volumes over 5% too large in our tests."], "values": {"formation_energy_eV_per_atom": -0.718, "energy_above_hull_meV_per_atom": 12, "cohesive_energy_eV_per_atom": 4.95, "band_gap_eV": 0.0, "states_at_fermi_level_per_eV_per_atom": 0.16, "unenhanced_sommerfeld_coefficient_mJ_per_K2_per_mol_of_atoms": 0.39, "density_g_per_cm3": 14.35, "volume_Å3_per_atom": 14.62, "magnetic_order": "ferrimagnetic", "kind_of_order_is_decided_in_this_method": true, "net_moment_μB_per_formula_unit": 4.77, "formation_energy_with_spin_orbit_eV_per_atom": -0.693, "band_gap_with_spin_orbit_eV": 0.0, "states_at_fermi_level_with_spin_orbit_per_eV_per_atom": 0.17, "dimensions_of_bonding": 3, "is_polar": false, "nearest_neighbours_Å": {"Mn–Pt": 2.7, "Pt–Zn": 2.7}, "neighbours": {"Mn1": "8 Pt (4 at 2.70 and 4 at 2.71 Å) and 4 Mn at 2.84 Å [cuboctahedron]", "Mn2": "8 Pt (2 at 2.70 and 6 at 2.71 Å), 2 Mn at 2.84 Å and 2 Zn at 2.85 Å [cuboctahedron]", "Pt1": "8 Mn (4 at 2.70 and 4 at 2.71 Å) and 4 Pt at 2.84 Å [cuboctahedron]", "Pt2": "4 Mn at 2.71 Å, 4 Zn at 2.71 Å and 4 Pt at 2.85 Å [cuboctahedron]", "Pt3": "6 Mn (2 at 2.70 and 4 at 2.71 Å), 2 Zn at 2.70 Å and 4 Pt (2 at 2.84 and 2 at 2.85 Å) [cuboctahedron]", "Zn": "8 Pt (4 at 2.70 and 4 at 2.71 Å) and 4 Mn at 2.85 Å [cuboctahedron]"}, "shortest_distances_of_other_pairs_Å": {"Zn–Zn": 3.61}, "lowest_mixture_of_other_formulas": [{"formula": "MnPt", "space_group": "P4/mmm", "share_of_atoms": 0.5, "formation_energy_eV_per_atom": -0.76, "structure_is_from": "the Materials Project"}, {"formula": "MnPt2Zn", "space_group": "I4/mmm", "share_of_atoms": 0.5, "formation_energy_eV_per_atom": -0.699, "structure_is_from": "the Materials Project"}], "energy_above_that_mixture_meV_per_atom": 12}, "structure": {"cell": {"a": 3.614, "b": 4.029, "c": 8.029}, "sites": [["Mn", "1a", 0, 0, 0], ["Mn", "2r", 0, 0.5, 0.2493], ["Pt", "1f", 0.5, 0.5, 0], ["Pt", "1h", 0.5, 0.5, 0.5], ["Pt", "2s", 0.5, 0, 0.2495], ["Zn", "1c", 0, 0, 0.5]], "relaxed_in": "r²SCAN", "before_relaxation": {"source": "a calculated one from the Alexandria database", "space_group": "Pmmm", "cell": {"a": 3.531, "b": 4.125, "c": 8.218}, "sites": [["Mn", "1a", 0, 0, 0], ["Mn", "2r", 0, 0.5, 0.2527], ["Pt", "1f", 0.5, 0.5, 0], ["Pt", "1h", 0.5, 0.5, 0.5], ["Pt", "2s", 0.5, 0, 0.2501], ["Zn", "1c", 0, 0, 0.5]]}}, "run_times": {"relaxation_and_ground_state": ["The learned potential PET-OMat, first guess at the structure, which DFT may not use (8 atoms): 7 s on 4 vCPUs (Intel Xeon).", "Our DFT code, r²SCAN single point, 6 runs (8 atoms, spin-polarised): from 21 s (80 k-points) to 60 s (360 k-points, light settings) on 4 vCPUs (Intel Xeon), summing to 3.6 min.", "Our DFT code, r²SCAN single point, 16 runs (spin-polarised): from 6 s (16 atoms, 180 k-points, light settings) to 33 s (16 atoms, 192 k-points, light settings) on 16 vCPUs, summing to 4.2 min.", "Our DFT code, r²SCAN relaxation, 4 runs (spin-polarised): from 12 s (8 atoms, 770 k-points, 5 steps) to 29 s (16 atoms, 180 k-points, 6 steps) on 16 vCPUs, summing to 74 s.", "Our DFT code, r²SCAN single point with band energies (8 atoms, 720 k-points, bands at 324 k-points, spin-polarised): 24 s on 16 vCPUs (Intel Xeon).", "Our DFT code, r²SCAN single point with density of states (8 atoms, 160 k-points, 1,280-point k-mesh for the density of states, spin-polarised): 20 s on 16 vCPUs (Intel Xeon).", "Our DFT code, r²SCAN+SOC single point with density of states (8 atoms, 160 k-points, 1,280-point k-mesh for the density of states): 24 s on 16 vCPUs (AMD EPYC).", "Together these used 2.0 vCPU-hours."]}}